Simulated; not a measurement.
{"formula": "HfZr3Sn2N2", "space_group": "P3m1", "property": "Mössbauer parameters", "of": {"nucleus": "119Sn"}, "method": {"name": "r²SCAN", "program": "dft", "known_error": "In our tests its isomer shifts missed 27 measured ones by 0.12 mm/s on average, and its splittings were typically a quarter off, and too large for tin(II)."}, "notes": ["The parameters are for atoms at rest. Velocities are for the γ ray of 23.87 keV. The splitting has the sign of eQVzz, for the excited level's tabulated quadrupole moment Q of −132 mb (Stone, IAEA, INDC(NDS)-0833, 2021). A site's number counts its element's sites in the structure's order.", "The isomer shift is against CaSnO₃ or SnO₂, from the density at the nucleus by a straight line that is fitted to the measured shifts of 27 sites. How well it ranks similar crystals hasn't been tested.", "Spin–orbit coupling is left out, which can move the gradients at and beside Hf and Sn. In our tests it moved some heavy elements' by next to nothing, and Bi's in Bi₂Se₃ by over half."], "values": {"sites": {"Sn1": {"isomer_shift_mm_per_s": 2.01, "quadrupole_splitting_mm_per_s": 2.26, "Vzz_1e21_V_per_m2": -27.2, "asymmetry": 0, "Vzz_axis": "along c"}, "Sn2": {"isomer_shift_mm_per_s": 1.97, "quadrupole_splitting_mm_per_s": 2.12, "Vzz_1e21_V_per_m2": -25.5, "asymmetry": 0, "Vzz_axis": "along c"}}, "mean_isomer_shift_mm_per_s": 1.99}, "structure": {"cell": {"a": 3.293, "c": 14.593}, "sites": [["Hf", "1a", 0, 0, 0], ["Zr", "1a", 0, 0, 0.3268], ["Zr", "1b", "1/3", "2/3", 0.4992], ["Zr", "1b", "1/3", "2/3", 0.8291], ["Sn", "1a", 0, 0, 0.6643], ["Sn", "1b", "1/3", "2/3", 0.1622], ["N", "1c", "2/3", "1/3", 0.4131], ["N", "1c", "2/3", "1/3", 0.9195]], "relaxed_in": "r²SCAN", "starting_structure": "a calculated one from the Open Quantum Materials Database"}, "ground_state": {"method": "r²SCAN", "program": "dft", "energy_above_hull_meV_per_atom": 92, "magnetic_order": "none"}, "notes_on_the_results": {"notes": ["By Löwdin's projections, Sn1's valence shell holds 1.41 s and 2.85 p electrons, of which the p orbital along the axis of Vzz holds 1.19 electrons, and the two across it 0.83 each on average; Sn2's valence shell holds 1.39 s and 2.85 p electrons, of which the p orbital along the axis of Vzz holds 1.19 electrons, and the two across it 0.83 each on average. These counts move charge from anions to cations, so they compare only between sites with like neighbours, and to about 0.03 electron. In our tests such counts followed large changes of a gradient, but not always those of about 10%. In a few test crystals an s electron was worth about +3.6 mm/s of shift, and a p electron −0.4."]}, "run_times": {"this_property": ["r²SCAN single point with electric field gradients, 2 runs (8 atoms): 13 s (1,805 k-points) and 25 s (3,750 k-points) on 16 vCPUs.", "r²SCAN single point (8 atoms, 900 k-points): 23 s on 4 vCPUs (AMD EPYC).", "Together these used 12 vCPU-minutes."]}}